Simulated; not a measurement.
{"formula": "Na3Li2Br3Cl2", "space_group": "I4/mmm", "property": "relaxed structure and formation energy", "method": {"name": "r²SCAN+rVV10", "program": "dft"}, "notes": ["A learned potential took the relaxation's first steps, and DFT finished it. No distortion of lower symmetry was looked for, except any that an order of spins or orbitals brings, so the crystal may be unstable against one.", "The hull is built from a list of measured and predicted phases of these elements, in the same method. Most of those were relaxed by a learned potential and then loosely by DFT, which in a few left the potential's cell as it was.", "A label such as Na1 counts that element's sites, in the structure's order.", "The formation energy is relative to bcc Na, bcc Li, solid Br₂ and Cl₂ molecules.", "Our list of phases has no other structure of this formula, so none was compared.", "The gap of a halide in r²SCAN+rVV10 is typically 25 to 35% too narrow, by our tests."], "structure": {"cell": {"a": 4.218, "c": 26.703}, "sites": [["Na", "2a", 0, 0, 0], ["Na", "4e", 0, 0, 0.3928], ["Li", "4d", 0, 0.5, 0.25], ["Br", "2b", 0, 0, 0.5], ["Br", "4e", 0, 0, 0.1124], ["Cl", "4e", 0, 0, 0.288]], "relaxed_in": "r²SCAN+rVV10", "before_relaxation": {"source": "a calculated one from the Alexandria database", "space_group": "I4/mmm", "cell": {"a": 4.291, "c": 27.715}, "sites": [["Na", "2a", 0, 0, 0], ["Na", "4e", 0, 0, 0.3941], ["Li", "4d", 0, 0.5, 0.25], ["Br", "2b", 0, 0, 0.5], ["Br", "4e", 0, 0, 0.1099], ["Cl", "4e", 0, 0, 0.287]]}}, "values": {"formation_energy_eV_per_atom": -1.88, "energy_above_hull_meV_per_atom": 50, "cohesive_energy_eV_per_atom": 3.25, "band_gap_eV": 4.99, "gap_is_direct": true, "least_direct_gap_eV": 4.99, "density_g_per_cm3": 2.75, "volume_Å3_per_atom": 23.75, "magnetic_order": "none", "dimensions_of_bonding": 3, "is_polar": false, "nearest_neighbours_Å": {"Li–Cl": 2.34, "Na–Cl": 2.8, "Na–Br": 2.86}, "neighbours": {"Na1": "6 Br (4 at 2.98 and 2 at 3.00 Å) [NaBr₆ octahedron]", "Na2": "1 Cl at 2.80 Å and 5 Br (1 at 2.86 and 4 at 2.99 Å) [NaClBr₅ octahedron]", "Li": "4 Cl at 2.34 Å [LiCl₄, with angles of 101 and 129°]", "Br1": "6 Na (2 at 2.86 and 4 at 2.98 Å)", "Br2": "5 Na (4 at 2.99 and 1 at 3.00 Å)", "Cl": "4 Li at 2.34 Å and 1 Na at 2.80 Å"}, "shortest_distances_of_other_pairs_Å": {"Li–Li": 2.98}, "lowest_mixture_of_other_formulas": [{"formula": "NaBr", "space_group": "Fm-3m", "share_of_atoms": 0.6, "formation_energy_eV_per_atom": -1.8, "structure_is_from": "the Materials Project"}, {"formula": "LiCl", "space_group": "Fm-3m", "share_of_atoms": 0.4, "formation_energy_eV_per_atom": -2.126, "structure_is_from": "the Materials Project"}], "energy_above_that_mixture_meV_per_atom": 50}, "notes_on_the_results": {"notes": ["Through its 6 Br, Na1 shares edges with 12 Na, and corners with 4 Na (Na–Br–Na 180°). Through its 5 Br and 1 Cl, Na2 shares edges with 8 Na, and corners with 5 Na (Na–Br–Na 175 to 180°) and 4 Li. Through its 4 Cl, Li shares edges with 4 Li, and corners with 4 Na and 4 Li (Li–Cl–Li 129°).", "No moments survive from a start with parallel spins.", "The band gap is direct, at Γ."], "on_the_method": {"known_error": "On compounds with a large volume per atom in our tests, it missed measured formation enthalpies by 0.06 eV per atom and volumes by 1.7% on average. Its competing phases and elements may have used any of our builds. Put on one zero, their energies agreed within 0.13 meV per atom in nine of ten, but about one magnetic run in fifty ended in another state."}}, "run_times": {"relaxation_and_ground_state": ["The learned potential PET-MAD, first guess at the structure, which DFT may not use (10 atoms): 18 s on 4 vCPUs (AMD EPYC).", "r²SCAN+rVV10 single point, 2 runs (10 atoms): 10 s (49 k-points, spin-polarised) and 13 s (243 k-points) on 4 vCPUs (Intel Xeon).", "r²SCAN+rVV10 relaxation (10 atoms, 49 k-points, 5 steps): 12 s on 4 vCPUs (Intel Xeon).", "r²SCAN+rVV10 single point with band energies, 2 runs (10 atoms, 49 k-points): 7 s (bands at 3 k-points) and 11 s (bands at 33 k-points) on 4 vCPUs (Intel Xeon).", "Together these used 4.7 vCPU-minutes."]}}